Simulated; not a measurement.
{"formula": "Cs3CaCd2F9", "space_group": "P-3m1", "property": "effective masses", "method": {"name": "r²SCAN without spin–orbit coupling or phonons, as the bare bands' conductivity masses, averaged over each edge's carriers at 300 K", "program": "The DFT code and BoltzTraP2 26.3.1", "known_error": "In our tests against HSE06 with spin–orbit coupling, r²SCAN's mean masses were 8% off for the electrons of 12 semiconductors and 13% off for the holes of nine, which were mostly too light."}, "notes": ["A carrier's mass is the harmonic mean over directions.", "The distance to the next band is the least at one k-point, among the states within 0.1 eV of the edge.", "The remaining notes are on the crystal's structure and ground state.", "The gap of a halide in r²SCAN is typically 25 to 35% too narrow, by our tests."], "structure": {"cell": {"a": 6.349, "c": 7.777}, "sites": [["Cs", "1a", 0, 0, 0], ["Cs", "2d", "1/3", "2/3", 0.33], ["Ca", "1b", 0, 0, 0.5], ["Cd", "2d", "1/3", "2/3", 0.833], ["F", "3e", 0.5, 0, 0], ["F", "6i", 0.1671, 0.8329, 0.6674]], "relaxed_in": "r²SCAN", "starting_structure": "a calculated one from the Alexandria database"}, "values": {"electron_mass_mₑ": 0.53, "electron_masses_by_direction_mₑ": {"in the ab plane": 0.5, "along c": 0.61}, "electron_density_of_states_mass_mₑ": 0.52, "effective_density_of_conduction_states_at_300_K_per_cm3": 9.5e+18, "conduction_bottom_at": "Γ", "distance_to_the_next_conduction_band_eV": 2.32, "hole_mass_mₑ": 2.8, "hole_masses_by_direction_mₑ": {"in the ab plane": 2.6, "along c": 3.2}, "hole_density_of_states_mass_mₑ": 11, "effective_density_of_valence_states_at_300_K_per_cm3": 9.6e+20, "valence_top_at": "K", "distance_to_the_next_valence_band_eV": 0.0}, "ground_state": {"method": "r²SCAN", "program": "dft", "energy_above_hull_meV_per_atom": 0, "magnetic_order": "none"}, "run_times": {"this_property": ["r²SCAN single point with band energies (15 atoms, 36 k-points, bands at 31 k-points): 8 s on 4 vCPUs (AMD EPYC).", "r²SCAN single point with band energies, 4 runs (15 atoms, 36 k-points): from 18 s (bands at 320 k-points) to 54 s (bands at 247 k-points) on 16 vCPUs (Intel Xeon), summing to 2.1 min.", "BoltzTraP2, band interpolation and Boltzmann transport (15 atoms, 3 bands, 449 irreducible k-points): 4 s on 4 vCPUs (AMD EPYC).", "Together these used 34 vCPU-minutes."]}}